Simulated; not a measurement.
{"formula": "WMnFe", "space_group": "Imma", "property": "Bader charges", "method": {"name": "r²SCAN, with Bader's analysis of the density", "program": "our DFT code", "known_error": "In our tests on over 100 crystals, our DFT code's and VASP's mean charges of an element differed by 0.01 e in the median, and by about 0.3 e at most, in perchlorates, where our DFT code's match a calculation with all the electrons."}, "notes": ["Sites are numbered by element in the order of the structure's list, and are given only where an element's atoms differ by 0.05 e or more.", "A range is over the atoms of one site, which the magnetic order or its distortion makes unlike.", "A Bader charge is not an oxidation state: in a salt it's usually smaller, and in an alloy it also counts how the atoms share the space.", "Our own script averages the atoms' charges, and gives any maximum of the density on a bond between two like atoms of a non-metal or metalloid to those atoms.", "Electrons between the atoms, as in an electride, count as an atom's unless the density has a maximum there.", "The values leave out spin–orbit coupling.", "The remaining notes are on the crystal's structure and ground state.", "r²SCAN puts the magnetic metals Cr, Fe and Co too low in energy beside many of their compounds, so one that has been made can seem unstable, most of all where that element is among its competing phases.", "A non-collinear magnetic order, of which none was calculated, may be lower.", "r²SCAN can give a metal moments that are too large, or that the real one lacks, and can choose the wrong order."], "caution": "The crystal's structure or ground state is in some doubt; see the notes after the results.", "values": {"mean_charges_e": {"W": 0.18, "Mn": 0.08, "Fe": -0.26}, "charges_of_unlike_sites_e": {"W": {"from": 0.15, "to": 0.21}, "Mn": {"from": 0.05, "to": 0.11}}, "mean_basin_volumes_Å3": {"W": 16.3, "Mn": 10.7, "Fe": 11.3}}, "structure": {"cell": {"a": 4.798, "b": 4.728, "c": 6.767}, "sites": [["W", "4e", 0, 0.25, 0.6244], ["Mn", "4c", 0.25, 0.25, 0.25], ["Fe", "4a", 0, 0, 0]], "relaxed_in": "r²SCAN", "starting_structure": "a calculated one from the Alexandria database"}, "ground_state": {"method": "r²SCAN", "program": "our DFT code", "energy_above_hull_meV_per_atom": 142, "magnetic_order": "antiferromagnetic"}, "notes_on_the_results": {"notes": ["The remaining notes are on the crystal's structure and ground state.", "In its magnetic order, a distortion strains the crystal by up to 0.4% and shifts atoms by up to 0.06 Å, which is averaged out in the structure that is given."]}, "run_times": {"this_property": ["Our DFT code, r²SCAN single point with Bader charges (12 atoms, 576 k-points, spin-polarised): 2.8 min on 16 vCPUs (Intel Xeon)."]}}